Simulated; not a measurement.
{"formula": "BaPb2P2", "space_group": "R-3m", "property": "spin–orbit splittings at the band edges", "method": {"name": "r²SCAN with spin–orbit coupling", "program": "dft", "known_error": "In our tests on 11 semiconductors with no atom heavier than tellurium, r²SCAN's split-off energies were typically 5% under the measured ones (in Carrier and Wei, arXiv:cond-mat/0403409), while its gaps are usually too narrow, and its spin splittings have had only one test against measurement (Sakano et al., arXiv:1205.3005)."}, "notes": ["The bands, and so the gap, were made self-consistent with spin–orbit coupling, with no atom moved.", "The crystal has an inversion, which with time reversal keeps every level twofold, so no band's spins are split.", "The ground state's gap with the coupling is from another run, whose band edges were sought in another way.", "The remaining notes are on the crystal's structure and ground state.", "Without spin–orbit coupling, the gap in r²SCAN+rVV10 of a compound of Pb, Bi or Po can be far wider than the real one, as it is in PbTe and Bi₂Te₃.", "With spin–orbit coupling a gap in r²SCAN+rVV10 is usually too narrow, so it needn't be nearer the real one than the gap without."], "caution": "Some of these results are doubtful; see the notes after them.", "structure": {"cell": {"a": 4.255, "c": 28.642}, "sites": [["Ba", "3a", 0, 0, 0], ["Pb", "6c", 0, 0, 0.2144], ["P", "6c", 0, 0, 0.405]], "relaxed_in": "r²SCAN+rVV10", "starting_structure": "a calculated one from the Alexandria database"}, "values": {"r²SCAN_gap_without_the_coupling_eV": 0.26, "r²SCAN_gap_with_the_coupling_eV": 0.06, "valence_top_at": "Γ", "conduction_bottom_at": "Γ", "valence_spin_splitting_meV": 0, "valence_spin_splitting_coefficient_α_eV_Å": 0, "conduction_spin_splitting_meV": 0, "conduction_spin_splitting_coefficient_α_eV_Å": 0}, "ground_state": {"method": "r²SCAN+rVV10", "program": "dft", "energy_above_hull_meV_per_atom": 0, "magnetic_order": "none"}, "notes_on_the_results": {"notes": ["In so narrow a gap the coupling may have inverted the bands, which this calculation doesn't check.", "Without the coupling, neither edge is a threefold level that lies clear of the other bands, so no split-off energy is given."]}, "run_times": {"this_property": ["r²SCAN single point, 2 runs (5 atoms): 6 s (81 k-points) and 7 s (338 k-points) on 4 vCPUs (Intel Xeon).", "r²SCAN single point with band energies, 3 runs (5 atoms, 200 k-points): from 6 s (bands at 3 k-points) to 12 s (bands at 88 k-points) on 4 vCPUs (Intel Xeon), summing to 24 s.", "r²SCAN+SOC single point with band energies (5 atoms, 100 k-points, with a search for the band edges over many further k-points): 23 s on 16 vCPUs (Intel Xeon).", "Together these used 8.6 vCPU-minutes."]}}